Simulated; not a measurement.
{"formula": "SrRuIrSi2", "space_group": "I-4m2", "property": "electric field gradients and quadrupole couplings", "method": {"name": "r²SCAN", "program": "dft", "known_error": "These runs use's own PAW data, which differ from the ground state's."}, "notes": ["The gradients are for atoms at rest. Vzz is the tensor's principal value of largest size. A coupling is the size of eQVzz/h, for the isotope's tabulated quadrupole moment Q (Stone, IAEA, INDC(NDS)-0833, 2021).", "Spin–orbit coupling is left out, which can move the gradients at and beside Ir. In our tests it moved some heavy elements' by next to nothing, and Bi's in Bi₂Se₃ by over half."], "caution": "Some of these results are doubtful; see the notes after them.", "values": {"sites": {"Sr": {"Vzz_1e21_V_per_m2": -7.43, "asymmetry": 0.0, "isotope": "87Sr", "quadrupole_coupling_size_MHz": 54.8, "highest_NQR_line_MHz": 9.14}, "Ru": {"Vzz_1e21_V_per_m2": 3.83, "asymmetry": 0.0, "isotope": "101Ru", "quadrupole_coupling_size_MHz": 42.6, "highest_NQR_line_MHz": 12.8}, "Ir": {"Vzz_1e21_V_per_m2": 17.6, "asymmetry": 0.0, "Vzz_axis": "along c", "isotope": "191Ir", "quadrupole_coupling_size_MHz": 347, "highest_NQR_line_MHz": 173}, "Si": {"Vzz_1e21_V_per_m2": 3.15, "asymmetry": 0.22}}}, "structure": {"cell": {"a": 4.184, "c": 10.329}, "sites": [["Sr", "2a", 0, 0, 0], ["Ru", "2c", 0, 0.5, 0.25], ["Ir", "2d", 0, 0.5, 0.75], ["Si", "4e", 0, 0, 0.3591]], "relaxed_in": "r²SCAN", "starting_structure": "a calculated one from the Alexandria database"}, "ground_state": {"method": "r²SCAN", "program": "dft", "energy_above_hull_meV_per_atom": 0, "magnetic_order": "none"}, "notes_on_the_results": {"notes": ["By Löwdin's projections in the DFT code, Ir's d orbitals hold 8.11 electrons, and dxy + dx²−y² − (dxz + dyz)/2 − dz² is −0.20, with z along the axis of Vzz. These counts move charge from anions to cations, so they compare only between sites with like neighbours, and to about 0.03 electron. A positive imbalance makes Vzz more positive, but uneven p orbitals, which aren't counted, often outweigh it.", "The gradient at Ir is less sure than the known error says.", "At Sr, Ru and Si, a coarser mesh of k-points may change the gradient by up to a quarter, or by 0.04 × 10²¹ V/m² where it is small."]}, "run_times": {"this_property": ["r²SCAN single point with electric field gradients (5 atoms, 4,608 k-points): 2.0 min on 4 vCPUs (Intel Xeon).", "r²SCAN single point with electric field gradients on a coarser k-mesh as a check (5 atoms, 2,025 k-points): 11 s on 4 vCPUs (AMD EPYC).", "r²SCAN single point (5 atoms, 972 k-points): 15 s on 4 vCPUs (AMD EPYC).", "Together these used 9.6 vCPU-minutes."]}}